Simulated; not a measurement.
{"what": "The passage of one Sr atom through monolayer 1T-PtSe₂ with one Se vacancy in the upper face.", "series": ["Metals through monolayer 1T-PtSe₂ with one Se vacancy in the upper face (the metal changes)", "Sr through openings in monolayer 1T-PtSe₂ (the opening changes)", "Sr through sheets with one chalcogen vacancy in the upper face (the sheet changes)"], "method": "Plane-wave PAW DFT in our DFT code, with a smooth cutoff about 570 eV, Gaussian smearing of 0.01 eV, a dipole correction and a search for lower electronic states at each minimum and top. Structures, and every value that names no other method, are from r²SCAN+rVV10 on Γ alone, at its own lattice constant. The values of HSE06+rVV10, rev-vdW-DF2, RPBE are single points at those structures, and not their own minima or saddles. HSE06's rVV10 has our DFT code's own fitted damping. RPBE has no dispersion. Each value under energies includes the change that r²SCAN+rVV10 gave on a Γ-centred 3×3 k-mesh. The periodic cell is neutral, with one guest, and the sheet free-standing, with no substrate, metal film or field. Energies are static, with no zero-point or thermal terms, and with collinear spin and no spin–orbit coupling.", "search": "The learned potential PET-MAD-S 1.6 proposed the structures: it dropped the atom on up to ten spots of each face (or of one, where they're alike) and put it at 16 random places in the sheet, all within 2.7 Å of the defect's middle, and relaxed 14 ways through, of which 2 had their minima relaxed in DFT. The minima and tops given here were then relaxed in r²SCAN+rVV10, with every atom free and the cell fixed, the tops by a climbing elastic band. The atom was also dropped into the widest channel in r²SCAN+rVV10 itself. The path is the lowest over all those hops, which may be joined through copies by symmetry. Hops that looked far lower than the highest weren't climbed. No path was tried on which the atom stays behind in place of one of the sheet's, so a lower route may exist.", "lab_check": "The barriers are unchecked, as we found no measured one for a metal's passage through a known opening. Against related measurements, mostly on supported sheets or bulk crystals, r²SCAN+rVV10 missed two of our marks. Taking a top under the free atom's energy plus 0.3 eV as passable, it gave 4 of 5 reported outcomes (3 of them inferred with DFT's help), but not the only one that was blocked, Au at bilayer silica. For K on graphene it gave a binding 46% (0.46 eV) stronger, and a height just over 7% lower, than those on graphite, against marks of 25% and 7%. It met our marks on 6 bond lengths in graphene's holes (1.2% off on average; 4 are EXAFS fits of N-doped carbon powders) and on adatoms' sites and magnetism (5 of 6 right, but not Co's site).", "known_errors": "The search can miss a lower path or minimum. A second one, with other random starts and twice the effort, moved 5 of 58 random cases' barriers by over 0.1 eV: one down by 0.4 eV (53%), and four up by 8 to 14%. Another learned potential led DFT to a barrier over 0.1 eV lower in 2 of 27 (by 4 to 5%), and to such a deeper minimum in 1 of 28 (by 7% of its binding). Cells about twice as large moved 10 barriers by 0.05 eV on average (1.5% of their mean, but 45% of the smallest), and their binding energies by up to 7%, though the cases that depend most on the k-mesh weren't among them. In 4 cases VASP, on the same structures, differed by up to 0.02 eV in the barrier (at most 8%) and up to 0.13 eV in the binding energy (29% of that one).", "definitions": "A minimum counts if the guest has pulled none of the sheet's atoms from its place and lies within 3.5 Å of the defect's axis, or else only where no other was found. A landing is the lowest such one that an atom dropped from that side relaxed into, which can lie within the sheet, or at which the proposed paths stopped at over 1.8 Å from the middle on that side, if the way from there has the same top. A barrier is the path's top over that landing, so it leaves out the energy to get away again afterwards. The binding energy is the free atom's and the empty sheet's, less that of the deepest minimum that counts, which needn't lie on the path. A height is over the sheet's middle plane, as that lies about the atom. The solid metal is fcc Sr.", "empty_sheet": {"cell": "Pt16Se31", "unstrained_lattice_constant_A": 3.684, "faces_are_alike": false, "widest_straight_channel_radius_to_the_nuclei_A": 2.09, "cell_moment_muB": {"r²SCAN+rVV10": 0.0, "HSE06+rVV10": 0.0, "rev-vdW-DF2": 0.0, "RPBE": 0.0}, "highest_filled_and_lowest_empty_level_from_the_upper_vacuum_eV": {"r²SCAN+rVV10": [-5.75, -4.65], "HSE06+rVV10": [-5.93, -4.52]}, "about": "This is the lowest form that was found from starts near the plain cut. One whose atoms have hopped to other sites could be lower.", "largest_move_as_the_opening_relaxed_A": 0.09}, "free_atom_moment_muB": {"r²SCAN+rVV10": 0.0, "HSE06+rVV10": 0.0, "rev-vdW-DF2": 0.0, "RPBE": 0.0}, "energies": {"barrier_from_above_eV": {"r²SCAN+rVV10": 2.74, "HSE06+rVV10": 2.97, "rev-vdW-DF2": 2.35, "RPBE": 2.26}, "barrier_from_below_eV": {"r²SCAN+rVV10": 2.16, "HSE06+rVV10": 2.53, "rev-vdW-DF2": 1.8, "RPBE": 1.83}, "binding_energy_eV": {"r²SCAN+rVV10": 4.56, "HSE06+rVV10": 4.44, "rev-vdW-DF2": 3.82, "RPBE": 3.18}, "top_over_the_free_atom_eV": {"r²SCAN+rVV10": -1.82, "HSE06+rVV10": -1.47, "rev-vdW-DF2": -1.48, "RPBE": -0.92}, "deepest_minimum_over_the_solid_metal_eV": {"r²SCAN+rVV10": -2.58}, "top_over_the_solid_metal_eV": {"r²SCAN+rVV10": 0.16}, "deepest_minimum_over_an_adatom_on_the_perfect_sheet_eV": {"r²SCAN+rVV10": -1.78, "HSE06+rVV10": -1.78, "rev-vdW-DF2": -1.59, "RPBE": -1.47}, "top_over_an_adatom_on_the_perfect_sheet_eV": {"r²SCAN+rVV10": 0.96, "HSE06+rVV10": 1.19, "rev-vdW-DF2": 0.76, "RPBE": 0.79}}, "agreement": {"barrier_from_above": "The 4 functionals span 0.71 eV (26% of r²SCAN+rVV10's value), and agree on the sign.", "binding_energy": "The 4 functionals span 1.38 eV (30% of r²SCAN+rVV10's value), and agree on the sign.", "top_over_the_free_atom": "The 4 functionals span 0.90 eV (49% of r²SCAN+rVV10's value), and agree on the sign."}, "rates": {"about": "log₁₀ of the passages a second of an atom at the upper landing, by Arrhenius's law with an assumed, and not calculated, attempt frequency of 10¹³ per second. It leaves out getting away on the far side, and the atom's leaving by easier ways.", "at_100_C": {"r²SCAN+rVV10": -24.0, "HSE06+rVV10": -27.1, "rev-vdW-DF2": -18.7, "RPBE": -17.5, "spread_in_decades": 9.6}, "at_400_C": {"r²SCAN+rVV10": -7.5, "HSE06+rVV10": -9.2, "rev-vdW-DF2": -4.6, "RPBE": -3.9, "spread_in_decades": 5.3}}, "landing_from_above": {"height_A": 2.08, "nearest_neighbours_A": {"Pt": [3.0, 3.0, 3.01]}, "guest_hirshfeld_moment_muB": 0.12, "guest_bader_charge_e": 1.52, "largest_move_of_a_sheet_atom_A": 0.22, "cell_moment_muB": {"r²SCAN+rVV10": 2.0, "HSE06+rVV10": 2.0, "rev-vdW-DF2": 2.0, "RPBE": 2.0}, "highest_filled_and_lowest_empty_level_from_the_upper_vacuum_eV": {"r²SCAN+rVV10": [-4.76, -4.2], "HSE06+rVV10": [-5.07, -4.11]}}, "landing_from_below": {"height_A": -2.97, "nearest_neighbours_A": {"Se": [2.87, 2.93, 2.93], "Pt": [3.05]}, "guest_hirshfeld_moment_muB": 0.0, "guest_bader_charge_e": 1.51, "sheet_bonds_opened": ["Pt–Se from 2.52 to 3.49 Å"], "largest_move_of_a_sheet_atom_A": 0.85, "cell_moment_muB": {"r²SCAN+rVV10": 0.0, "HSE06+rVV10": 0.0, "rev-vdW-DF2": 0.0, "RPBE": 0.0}, "highest_filled_and_lowest_empty_level_from_the_upper_vacuum_eV": {"r²SCAN+rVV10": [-5.33, -4.61], "HSE06+rVV10": [-5.64, -4.44]}}, "top_of_the_path": {"height_A": 0.75, "nearest_neighbours_A": {"Pt": [2.78, 3.1, 3.1], "Se": [3.04, 3.04]}, "guest_hirshfeld_moment_muB": 0.03, "guest_bader_charge_e": 1.48, "sheet_bonds_opened": ["Pt–Se from 2.47 to 4.93 Å", "Pt–Se from 2.52 to 3.17 Å", "Pt–Se from 2.47 to 4.92 Å"], "largest_move_of_a_sheet_atom_A": 2.64, "cell_moment_muB": {"r²SCAN+rVV10": 2.0, "HSE06+rVV10": 2.0, "rev-vdW-DF2": 2.0, "RPBE": 2.0}, "about_the_moments": "On the finer k-mesh r²SCAN+rVV10 gives the cell 0.67 μB, so these moments, and the splitting of any levels, come partly from the coarser one.", "highest_filled_and_lowest_empty_level_from_the_upper_vacuum_eV": {"r²SCAN+rVV10": [-5.4, -5.25], "HSE06+rVV10": [-5.63, -5.22]}, "energy_of_bending_the_sheet_alone_eV": 5.11}, "path": {"about": "From above to below, in r²SCAN+rVV10, without the finer mesh. Energies count from the landing from above, and the images' include the smearing's entropy.", "steps": [{"minimum_eV": 0.0, "height_A": 2.08, "nearest_neighbours_A": {"Pt": [3.0, 3.0, 3.01]}}, {"hop": "climbed", "top_eV": 2.15, "images_height_A": [2.08, 1.82, 1.6, 1.43, 1.03, 1.5], "images_eV": [0.0, 0.38, 1.79, 2.15, 2.12, 1.91], "images_cell_moment_muB": [2.0, 2.0, 2.0, 2.0, 0.0, 0.0]}, {"minimum_eV": 1.91, "height_A": 1.5, "nearest_neighbours_A": {"Pt": [2.82, 3.0, 3.0]}}, {"hop": "climbed", "top_eV": 2.72, "images_height_A": [1.5, 1.0, 0.75, 0.57, 0.33, -0.16], "images_eV": [1.91, 2.01, 2.72, 2.43, 2.26, 2.13], "images_cell_moment_muB": [0.0, 0.0, 2.0, 0.0, 0.0, 0.0]}, {"minimum_eV": 2.13, "height_A": -0.16, "nearest_neighbours_A": {"Se": [2.93, 2.93, 3.03, 3.23, 3.23], "Pt": [2.94, 3.4, 3.4]}}, {"hop": "climbed", "top_eV": 2.28, "images_height_A": [-0.16, -0.5, -0.91, -2.05, -1.99, -2.35, -2.65, -2.97], "images_eV": [2.13, 2.19, 2.28, 2.15, 1.8, 1.68, 1.16, 0.66], "images_cell_moment_muB": [0.0, 0.0, 0.0, 0.0, 0.0, 0.0, 0.0, 0.0]}, {"minimum_eV": 0.66, "height_A": -2.97, "nearest_neighbours_A": {"Se": [2.87, 2.93, 2.93], "Pt": [3.05]}}], "crosses_this_far_from_the_axis_A": 1.7, "higher_paths_tops_eV": [2.76]}, "structures": {"about": "Cartesian positions in Å, from r²SCAN+rVV10, of the guest and of 24 of the sheet's atoms about its way.", "cell": [[14.737, 0.0, 0.0], [-7.368, 12.763, 0.0], [0.0, 0.0, 17.0]], "empty": ["Pt -1.81 1.04 -0.08", "Se -1.84 -1.06 -1.37", "Se -1.80 3.12 1.31", "Se -3.71 2.14 -1.32", "Pt 1.83 -5.30 0.03", "Pt 0.00 -2.09 -0.08", "Se 1.81 -3.12 1.31", "Se 0.00 -4.29 -1.31", "Pt 1.81 1.04 -0.08", "Se 3.61 0.00 1.31", "Se 1.84 -1.06 -1.37", "Pt 0.00 4.24 -0.02", "Se 1.80 3.13 1.31", "Se 0.00 2.12 -1.37", "Pt 3.67 -2.12 -0.02", "Se 3.67 -4.26 -1.32", "Se 5.52 -1.05 -1.32", "Se 3.71 2.14 -1.32", "Se -3.61 0.00 1.31", "Se -5.52 -1.05 -1.32", "Pt -1.83 -5.30 0.03", "Pt -3.67 -2.12 -0.02", "Se -1.81 -3.12 1.31", "Se -3.67 -4.26 -1.32"], "landing_from_above": ["Sr -0.02 -0.01 2.04", "Pt -1.84 1.06 -0.09", "Se -1.83 -1.06 -1.36", "Se -1.81 3.13 1.31", "Se -3.88 2.24 -1.42", "Pt 1.83 -5.32 0.03", "Pt 0.00 -2.12 -0.09", "Se 1.81 -3.13 1.31", "Se 0.00 -4.47 -1.42", "Pt 1.83 1.06 -0.08", "Se 3.61 0.00 1.31", "Se 1.83 -1.05 -1.36", "Pt 0.00 4.24 -0.01", "Se 1.81 3.13 1.31", "Se 0.00 2.11 -1.36", "Pt 3.68 -2.12 -0.01", "Se 3.67 -4.26 -1.31", "Se 5.52 -1.05 -1.31", "Se 3.87 2.23 -1.41", "Se -3.61 0.00 1.31", "Se -5.52 -1.05 -1.31", "Pt -1.83 -5.32 0.03", "Pt -3.67 -2.12 -0.01", "Se -1.80 -3.13 1.31", "Se -3.67 -4.26 -1.31"], "landing_from_below": ["Sr 0.00 -2.41 -3.03", "Pt -1.83 1.14 0.01", "Se -1.86 -0.96 -1.29", "Se -1.80 3.17 1.39", "Se -3.77 2.20 -1.31", "Pt 1.84 -5.36 -0.10", "Pt 0.00 -1.99 -0.01", "Se 1.75 -3.18 1.20", "Se 0.00 -4.99 -1.79", "Pt 1.83 1.14 0.01", "Se 3.62 0.00 1.36", "Se 1.86 -0.96 -1.29", "Pt 0.00 4.29 0.05", "Se 1.80 3.17 1.39", "Se 0.00 2.16 -1.26", "Pt 3.67 -2.12 -0.01", "Se 3.69 -4.24 -1.37", "Se 5.53 -1.04 -1.30", "Se 3.77 2.20 -1.31", "Se -3.62 0.00 1.36", "Se -5.53 -1.04 -1.30", "Pt -1.84 -5.36 -0.10", "Pt -3.67 -2.12 -0.01", "Se -1.75 -3.18 1.20", "Se -3.69 -4.24 -1.37"], "top_of_the_path": ["Sr 0.00 -1.08 0.71", "Pt -1.87 1.18 -0.27", "Se -2.03 -0.95 -1.55", "Se -1.81 3.19 1.14", "Se -3.86 2.23 -1.54", "Pt 1.89 -5.33 0.12", "Pt 0.00 -3.44 2.19", "Se 2.32 -3.44 1.72", "Se 0.00 -4.08 -0.92", "Pt 1.87 1.18 -0.27", "Se 3.59 0.10 1.23", "Se 2.03 -0.95 -1.54", "Pt 0.00 4.30 -0.16", "Se 1.81 3.19 1.14", "Se 0.00 2.20 -1.53", "Pt 3.65 -2.09 0.01", "Se 3.64 -4.23 -1.29", "Se 5.46 -1.06 -1.37", "Se 3.85 2.23 -1.53", "Se -3.59 0.10 1.23", "Se -5.46 -1.06 -1.36", "Pt -1.89 -5.33 0.12", "Pt -3.65 -2.09 0.02", "Se -2.32 -3.44 1.72", "Se -3.63 -4.23 -1.29"]}, "run_times": ["relaxation with r²SCAN+rVV10 in our DFT code (3 atoms): 9 s on 8 vCPUs (AMD EPYC).", "starting structures, relaxed by the learned potential PET-MAD-S 1.6 (47 atoms): 26 s on 4 vCPUs (AMD EPYC).", "r²SCAN+rVV10 relaxations in our DFT code, with searches for lower electronic states, 24 runs (47 to 48 atoms): 102 to 2,086 s each on 16 vCPUs (AMD EPYC, AMD EPYC 9755, Intel Xeon).", "a search for resting places and paths, by the learned potential PET-MAD-S 1.6 (48 atoms): 896 s on 8 vCPUs (AMD EPYC).", "r²SCAN+rVV10 climbing elastic band in our DFT code, with a search for lower electronic states at its top, 6 runs (48 atoms): 1,484 to 9,593 s each on 16 vCPUs (AMD EPYC, Intel Xeon).", "single points in our DFT code, with searches for lower electronic states, by r²SCAN+rVV10, rev-vdW-DF2, RPBE, 5 runs (1 to 48 atoms): 103 to 4,356 s each on 16 vCPUs (AMD EPYC, AMD EPYC 9755, Intel Xeon).", "HSE06+rVV10 single point in our DFT code, started from r²SCAN+rVV10's, with searches for lower electronic states, 4 runs (1 to 48 atoms): 17 to 63 s each on one H100.", "single points in our DFT code, with searches for lower electronic states, by r²SCAN+rVV10 (47 atoms): 212 s on 16 vCPUs (AMD EPYC).", "HSE06+rVV10 single point in our DFT code, started from r²SCAN+rVV10's, with searches for lower electronic states (47 atoms): 42 s on one H200.", "r²SCAN+rVV10 relaxation of the solid metal in our DFT code (1 atoms): 65 s on 8 vCPUs (Intel Xeon)."]}